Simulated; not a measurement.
{"formula": "Ti6FeSn2", "space_group": "P-62m", "property": "electric field gradients and quadrupole couplings", "method": {"name": "r²SCAN", "program": "dft", "known_error": "In our tests on 74 crystals, none a known magnet or with a U, 83 quadrupole couplings lay typically 10% from the measured ones, but small ones can be far off, and in four salts with nearly degenerate d orbitals Fe's Mössbauer splittings were mostly 1.6 to 3 times too large."}, "notes": ["The gradients are for atoms at rest. Vzz is the tensor's principal value of largest size. A coupling is the size of eQVzz/h, for the isotope's tabulated quadrupole moment Q (Stone, IAEA, INDC(NDS)-0833, 2021). A site's number counts its element's sites in the structure's order.", "Spin–orbit coupling is left out, which can move the gradients at and beside Sn. In our tests it moved some heavy elements' by next to nothing, and Bi's in Bi₂Se₃ by over half.", "The remaining notes are on the crystal's structure and ground state.", "r²SCAN puts the magnetic metals Cr, Fe and Co too low in energy beside many of their compounds, so one that has been made can seem unstable, most of all where that element is among its competing phases.", "r²SCAN can give a metal moments that are too large, or that the real one lacks, and can choose the wrong order."], "caution": "Some of these results are doubtful; see the notes after them.", "structure": {"cell": {"a": 7.562, "c": 3.187}, "sites": [["Ti", "3f", 0.3775, 0, 0], ["Ti", "3g", 0.7589, 0, 0.5], ["Fe", "1a", 0, 0, 0], ["Sn", "2d", "1/3", "2/3", 0.5]], "relaxed_in": "r²SCAN", "starting_structure": "a calculated one from the Open Quantum Materials Database"}, "values": {"sites": {"Ti1": {"Vzz_1e21_V_per_m2": 4.16, "asymmetry": 0.48, "Vzz_axis": "at right angles to c", "isotope": "49Ti", "quadrupole_coupling_size_MHz": 24.8, "highest_NQR_line_MHz": 5.19}, "Ti2": {"Vzz_1e21_V_per_m2": -2.3, "asymmetry": 0.2, "Vzz_axis": "along c", "isotope": "49Ti", "quadrupole_coupling_size_MHz": 13.7, "highest_NQR_line_MHz": 2.93}, "Fe": {"Vzz_1e21_V_per_m2": 8.95, "asymmetry": 0.04}, "Sn": {"Vzz_1e21_V_per_m2": 19.2, "asymmetry": 0.01}}}, "ground_state": {"method": "r²SCAN", "program": "dft", "energy_above_hull_meV_per_atom": 52, "magnetic_order": "ferrimagnetic"}, "notes_on_the_results": {"notes": ["At Fe and Sn, a coarser mesh of k-points may change the gradient by up to a quarter, or by 0.04 × 10²¹ V/m² where it is small.", "The gradients are those of the magnetic state, whose order, uneven filling of the orbitals or slight distortion can give a site a gradient or an asymmetry that the structure's symmetry forbids. Where it makes a site's atoms differ, the largest is given. Vzz runs from +3.79 to +4.16 at Ti1, from −2.30 to −2.00 at Ti2 and from +8.48 to +8.95 at Fe. An NQR line leaves out the hyperfine field of that order, which would split it.", "The remaining notes are on the crystal's structure and ground state.", "In its magnetic order, a distortion shifts atoms by up to 0.03 Å, which is averaged out in the structure that is given."]}, "run_times": {"this_property": ["r²SCAN single point with electric field gradients, 2 runs (36 atoms, spin-polarised): 5.9 min (80 k-points) and 14 min (160 k-points) on 16 vCPUs (AMD EPYC)."]}}